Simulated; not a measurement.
{"material": "amorphous In₈₄Sn₁₆ oxide", "nominal_atomic_percent": {"In": 32.56, "O": 61.24, "Sn": 6.2}, "how_its_cells_were_made": "The learned potential PET-MAD-S 1.6 cooled 6 melts of about 98 atoms (starting temperature 3100 to 3500 K) at 77 to 700 K/ps, with its pressure corrected to DFT's, to 45% of their starting temperature, and then to 300 K in a few ps. VASP, in r²SCAN+rVV10 without spin, then relaxed each glass's atoms and volume at 0 K. Springs kept the hot anions from pairing. So fast a quench leaves more disorder than a real glass has, and the composition may really crystallise or unmix.", "cell": "Number 3 of 4. One cell's values scatter about the glass's.", "atoms_in_the_cell": {"In": 32, "O": 60, "Sn": 6}, "structure": {"method": "A learned potential's quench, last relaxed in r²SCAN+rVV10 by our DFT code.", "cubic_cell_side_angstrom": 10.87, "positions_angstrom": {"In": [[1.71, 5.25, 5.06], [2.73, 1.15, 5.99], [9.74, 4.04, 4.81], [8.96, 8.69, 1.34], [4.66, 9.34, 6.48], [7.41, 9.04, 4.1], [1.69, 8.7, 6.42], [2.12, 6.59, 8.71], [5.36, 1.02, 2.69], [7.74, 0.63, 10.42], [4.13, 6.96, 3.85], [7.72, 9.53, 7.57], [5.09, 3.85, 4.82], [2.07, 2.73, 2.65], [6.59, 6.53, 5.91], [2.88, 9.92, 9.34], [3.62, 5.3, 1.33], [5.64, 3.3, 10.73], [1.0, 7.71, 0.93], [7.44, 1.25, 5.35], [0.08, 7.88, 3.85], [0.27, 0.75, 0.81], [5.59, 1.25, 8.05], [10.57, 4.82, 1.62], [2.29, 2.58, 10.21], [9.59, 6.69, 6.74], [10.54, 8.86, 9.21], [2.69, 10.3, 3.11], [7.25, 5.63, 2.22], [8.11, 2.31, 2.42], [7.6, 3.82, 7.75], [10.37, 0.18, 4.4]], "O": [[8.66, 5.03, 0.55], [7.18, 7.75, 2.4], [0.77, 2.88, 0.9], [7.04, 0.12, 3.61], [8.98, 0.01, 6.25], [10.24, 6.92, 2.18], [0.97, 0.75, 2.86], [6.33, 2.62, 3.75], [4.57, 8.68, 10.21], [3.42, 4.81, 3.63], [6.5, 10.56, 9.04], [9.18, 1.98, 4.26], [9.63, 5.15, 8.54], [9.89, 7.41, 10.62], [5.68, 4.93, 1.05], [1.62, 8.69, 2.59], [3.56, 3.17, 0.98], [3.48, 1.47, 3.64], [9.16, 1.39, 0.89], [6.83, 7.35, 10.68], [5.39, 4.96, 6.67], [1.82, 4.35, 8.96], [6.39, 2.53, 6.57], [4.56, 10.06, 2.12], [0.95, 10.13, 8.04], [6.01, 7.92, 7.52], [3.75, 0.29, 7.71], [3.04, 10.07, 5.22], [0.12, 9.27, 5.33], [7.29, 9.86, 0.84], [10.54, 6.15, 4.96], [3.27, 8.4, 7.76], [9.24, 10.61, 8.95], [8.75, 4.29, 2.94], [6.86, 5.46, 8.91], [9.34, 2.55, 7.5], [8.12, 7.99, 5.74], [10.66, 9.66, 0.45], [1.73, 8.2, 9.96], [4.31, 7.26, 1.82], [2.27, 7.28, 4.76], [6.27, 10.61, 6.36], [4.03, 5.76, 9.38], [0.69, 4.07, 3.46], [4.24, 2.85, 9.07], [0.69, 1.17, 5.93], [6.98, 2.48, 9.34], [9.39, 9.45, 3.28], [0.46, 3.99, 6.22], [2.28, 0.52, 10.75], [8.71, 7.81, 8.36], [6.44, 1.8, 1.08], [5.44, 8.22, 4.85], [8.24, 5.05, 6.12], [0.48, 7.38, 7.66], [3.51, 3.06, 6.13], [0.65, 1.95, 8.88], [1.62, 5.7, 0.91], [2.73, 5.71, 6.86], [6.01, 5.66, 4.03]], "Sn": [[5.48, 7.11, 9.22], [10.41, 0.73, 7.58], [3.79, 4.32, 7.74], [5.67, 8.66, 1.07], [8.47, 6.26, 9.86], [0.06, 3.71, 8.11]]}}, "density": {"method": "The volume that VASP's r²SCAN+rVV10 gave after the learned potential's quench.", "known_error": "It was 4% from the measured density (root mean square) in 45 oxide glasses and dense films.", "g_per_cm3": 6.91}, "thermal_conductivity": {"method": "Calculated by the harmonic theory of Allen and Feldman, in r²SCAN+rVV10 without spin, by our plane-wave PAW DFT code. That relaxed the cell's atoms again at its volume, to 0.003 eV/Å, and found its force constants by perturbation theory, at 500 eV and Γ. They were interpolated to 4×4×4 wavevectors, with the long-ranged forces of the Born charges. A mode's diffusivity sums its couplings to the others by the heat flux, and we gave that sum's delta function a Gaussian's standard deviation of 1 meV, which is four spacings of the lower half of the modes. The modes have Bose–Einstein statistics, and the structure is frozen at every temperature. Anharmonicity, the long free paths of sound waves, any electrons' heat and a film's interfaces are left out.", "known_error": "It usually reads low, and it failed its check on films. For about 55 bulk oxide glasses at room temperature, it gave a median 0.8 of the measured value, and 0.65 to 1.1 for eight in ten. About a quarter of those were measured as diffusivities, which we multiplied by our own heat capacities. For 19 oxide and nitride films the median was 0.8 too, but that range was 0.5 to 1.6, and it predicted the changes between one laboratory's films no better than assuming none. In–Zn and In–Ga–Zn oxides read 0.45 to 0.75, and no oxide of Hf or Zr could be checked. Other temperatures are nearly unchecked, and the cold values can be much lower still, as Si₃N₄'s was at 100 K.", "cautions": ["Some of these results are doubtful; see the notes after them."], "at_300_k_w_per_m_k": 0.841, "along_x_y_and_z_at_300_k_w_per_m_k": [0.891, 0.838, 0.795], "by_temperature_w_per_m_k": {"100 K": 0.464, "150 K": 0.616, "200 K": 0.721, "250 K": 0.793, "300 K": 0.841, "400 K": 0.9, "500 K": 0.931, "600 K": 0.949}, "notes_on_the_results": {"cautions": ["In this cell, the Bragg reflections are near or over our limit for a glass, so there may be some crystalline order."]}}, "dielectric_response": {"method": "Perturbation theory in r²SCAN+rVV10 by our DFT code, on a shifted 2×2×2 mesh, with the ions' part from the harmonic modes at Γ. One soft mode can dominate that part in a cell.", "known_error": "These weren't themselves checked against measurements. In 356 oxide cells both constants were a median 2% above those of a method in VASP, whose static constant erred by about 25% against measured oxides. That one was 1.6 to 1.8 times too high for five of nine films with much La or Zr, and only 0.4 to 0.6 of the four highest measured constants, those of Nb₂O₅, SrTa₂O₆, LaLuO₃ and a bismuth borate.", "electronic_dielectric_constant": 4.51, "static_dielectric_constant": 14.7, "mean_born_charges_e": {"In": 3.29, "O": -2.16, "Sn": 4.03}}, "notes_on_the_results": {"remarks": ["3 of the 6 melts showed Bragg peaks at first, and ended amorphous only when cooled again, faster.", "2 of the 6 melts ended with crystallites or stacked layers, and are left out."]}, "run_times": ["r²SCAN+rVV10 relaxation, perturbation theory with a field and Allen–Feldman sums in our DFT code (98 atoms): 563 s on 16 vCPUs (AMD EPYC)."]}